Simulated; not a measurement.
{"formula": "LaAg2Zn3", "space_group": "P6/mmm", "property": "Bader charges", "method": {"name": "r²SCAN, with Bader's analysis of the density", "program": "our DFT code", "known_error": "In our tests on over 100 crystals, our DFT code's and VASP's mean charges of an element differed by 0.01 e in the median, and by about 0.3 e at most, in perchlorates, where our DFT code's match a calculation with all the electrons."}, "notes": ["A Bader charge is not an oxidation state: in a salt it's usually smaller, and in an alloy it also counts how the atoms share the space.", "Our own script averages the atoms' charges, and gives any maximum of the density on a bond between two like atoms of a non-metal or metalloid to those atoms.", "Electrons between the atoms, as in an electride, count as an atom's unless the density has a maximum there."], "structure": {"cell": {"a": 5.455, "c": 4.467}, "sites": [["La", "1a", 0, 0, 0], ["Ag", "2c", "1/3", "2/3", 0], ["Zn", "3g", 0.5, 0, 0.5]], "relaxed_in": "r²SCAN", "starting_structure": "a calculated one, made by putting other elements into a structure from the Materials Project or the Crystallography Open Database and relaxing it with the learned potential PET-OMat"}, "values": {"mean_charges_e": {"La": 1.47, "Ag": -0.55, "Zn": -0.12}, "mean_basin_volumes_Å3": {"La": 23.1, "Ag": 19.9, "Zn": 17.4}}, "ground_state": {"method": "r²SCAN", "program": "our DFT code", "energy_above_hull_meV_per_atom": 0, "magnetic_order": "none"}, "run_times": {"this_property": ["Our DFT code, r²SCAN single point with Bader charges (6 atoms, 891 k-points): 12 s on 4 vCPUs (AMD EPYC)."]}}